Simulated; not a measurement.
{"formula": "Mg14ZnNiO16", "space_group": "P4/mmm", "property": "relaxed structure and formation energy", "method": {"name": "r²SCAN+U (U = 2.4 eV on Ni)", "program": "dft", "known_error": "On oxides and halides with a U in our tests, it missed measured formation enthalpies by 0.03 eV per atom and volumes by 1% on average. Its competing phases and elements may have used any of our builds. Put on one zero, their energies agreed within 0.13 meV per atom in nine of ten, but about one magnetic run in fifty ended in another state."}, "notes": ["A learned potential took the relaxation's first steps, and DFT finished it. No distortion of lower symmetry was looked for, except any that an order of spins or orbitals brings, so the crystal may be unstable against one.", "The hull is built from a list of measured and predicted phases of these elements, in the same method. Most of those were relaxed by a learned potential and then loosely by DFT, which in a few left the potential's cell as it was.", "The energies of the metals with a U, and of O₂, F₂ and Cl₂, each have a shift that is fitted to measured formation enthalpies.", "A label such as Mg1 counts that element's sites, in the structure's order.", "The formation energy is relative to hcp Mg, hcp Zn, Ni's fitted energy and O₂'s fitted energy.", "The relaxed crystal is itself among the listed phases, one from the Materials Project.", "In our tests on oxides of divalent Mn or Ni, the gap in r²SCAN with a U was mostly too narrow, by up to 1.8 eV.", "r²SCAN+U can choose the wrong magnetic order, or give one to a crystal that really has none."], "structure": {"cell": {"a": 8.413, "c": 4.208}, "sites": [["Mg", "2e", 0, 0.5, 0.5], ["Mg", "4k", 0.2505, 0.2505, 0.5], ["Mg", "4l", 0.2501, 0, 0], ["Mg", "4n", 0.251, 0.5, 0], ["Zn", "1b", 0, 0, 0.5], ["Ni", "1d", 0.5, 0.5, 0.5], ["O", "1a", 0, 0, 0], ["O", "1c", 0.5, 0.5, 0], ["O", "2f", 0, 0.5, 0], ["O", "4j", 0.25, 0.25, 0], ["O", "4m", 0.2532, 0, 0.5], ["O", "4o", 0.2492, 0.5, 0.5]], "relaxed_in": "r²SCAN+U (U = 2.4 eV on Ni)", "before_relaxation": {"source": "a calculated one from the Materials Project", "space_group": "P4/mmm", "cell": {"a": 8.52, "c": 4.262}, "sites": [["Mg", "2e", 0, 0.5, 0.5], ["Mg", "4k", 0.2505, 0.2505, 0.5], ["Mg", "4l", 0.2501, 0, 0], ["Mg", "4n", 0.251, 0.5, 0], ["Zn", "1b", 0, 0, 0.5], ["Ni", "1d", 0.5, 0.5, 0.5], ["O", "1a", 0, 0, 0], ["O", "1c", 0.5, 0.5, 0], ["O", "2f", 0, 0.5, 0], ["O", "4j", 0.25, 0.25, 0], ["O", "4m", 0.2536, 0, 0.5], ["O", "4o", 0.2495, 0.5, 0.5]]}}, "values": {"formation_energy_eV_per_atom": -2.847, "energy_above_hull_meV_per_atom": 7, "band_gap_eV": 4.16, "density_g_per_cm3": 4.02, "volume_Å3_per_atom": 9.31, "magnetic_order": "antiferromagnetic", "kind_of_order_is_decided_in_this_method": true, "net_moment_μB_per_formula_unit": 0.0, "dimensions_of_bonding": 3, "is_polar": false, "nearest_neighbours_Å": {"Mg–O": 2.08, "Ni–O": 2.1, "Zn–O": 2.1}, "neighbours": {"Mg1, Mg2, Mg3 and Mg4": "6 O at 2.08 to 2.11 Å [MgO₆ octahedron]", "Zn": "6 O (2 at 2.10 and 4 at 2.13 Å) [ZnO₆ octahedron]", "Ni": "6 O (2 at 2.10 and 4 at 2.11 Å) [NiO₆ octahedron]", "O1": "2 Zn at 2.10 Å and 4 Mg at 2.10 Å", "O2": "4 Mg at 2.09 Å and 2 Ni at 2.10 Å", "O3 and O4": "6 Mg at 2.10 to 2.11 Å", "O5": "5 Mg (1 at 2.08, 2 at 2.10 and 2 at 2.11 Å) and 1 Zn at 2.13 Å", "O6": "5 Mg at 2.10 Å and 1 Ni at 2.11 Å"}, "shortest_distances_of_other_pairs_Å": {"Mg–Mg": 2.96, "Mg–Ni": 2.97, "Mg–Zn": 2.98}, "lowest_mixture_of_other_formulas": [{"formula": "MgO", "space_group": "Fm-3m", "share_of_atoms": 0.688, "formation_energy_eV_per_atom": -3.047, "structure_is_from": "the Materials Project"}, {"formula": "Mg3NiO4", "space_group": "Pm-3m", "share_of_atoms": 0.25, "formation_energy_eV_per_atom": -2.607, "structure_is_from": "the Materials Project"}, {"formula": "ZnO", "space_group": "P6_3mc", "share_of_atoms": 0.062, "formation_energy_eV_per_atom": -1.71, "structure_is_from": "the Materials Project"}], "energy_above_that_mixture_meV_per_atom": 7}, "notes_on_the_results": {"notes": ["Through its 6 O, each Mg shares edges with 10 to 12 Mg, 0 to 2 Zn and 0 to 2 Ni, and corners with 2 to 6 Mg (Mg–O–Mg 179 to 180°), 0 to 2 Zn and 0 to 2 Ni. Through its 6 O, Zn shares edges with 12 Mg, and corners with 4 Mg and 2 Zn (Zn–O–Zn 180°). Through its 6 O, Ni shares edges with 12 Mg, and corners with 4 Mg and 2 Ni (Ni–O–Ni 180°).", "Another structure of this formula, one from the Materials Project in space group Pmmm, is level with the crystal, and has nearly the same volume.", "Occupations of the d shells' natural orbitals, out of 1 for each spin, with U = 2.4 eV on Ni: Ni, majority 1.00 × 4, 0.99 and minority 1.00 × 3, 0.16, 0.15.", "Whether the band gap is direct is left open, since the calculated cell, of 64 atoms, is nearly 32 copies of a smaller one, whose bands it folds together."]}, "run_times": {"relaxation_and_ground_state": ["The learned potential PET-OMat, first guess at the structure, which DFT may not use (32 atoms): 10 s on 4 vCPUs (AMD EPYC).", "r²SCAN+U single point, 4 runs (32 atoms): from 11 s (32 k-points, light settings) to 23 s (32 k-points, spin-polarised) on 4 vCPUs (AMD EPYC), summing to 72 s.", "r²SCAN+U single point, 7 runs (spin-polarised): from 9 s (64 atoms, 3×3×3 k-mesh, light settings) to 32 s (64 atoms, 90 k-points) on 16 vCPUs (AMD EPYC), summing to 99 s.", "r²SCAN+U relaxation (32 atoms, 32 k-points, spin-polarised, 5 steps): 15 s on 16 vCPUs (AMD EPYC).", "r²SCAN+U single point with band energies, 2 runs (64 atoms, 90 k-points, spin-polarised): 41 s (bands at 27 k-points) and 1.8 min (bands at 52 k-points) on 16 vCPUs (AMD EPYC).", "Together these used 75 vCPU-minutes."]}}